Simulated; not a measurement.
{"defect": "Ga in place of Si", "place": "5.6 Å into the amorphous Si₃N₄ from interface 1, the Ga face, (0001), of GaN under Si₃N₄", "stack": "Si₃N₄ on the polar faces of GaN", "series": ["Ga on the Si site of amorphous Si₃N₄ in a stack of Si₃N₄ on the polar faces of GaN, by its depth at interface 1, the Ga face, (0001), of GaN under Si₃N₄"], "model": "The clean cell has 292 atoms and is 11.5 × 11.5 Å in the plane. It repeats 12 Å of GaN and 11 Å of amorphous Si₃N₄, with no vacuum. In the plane the GaN has r²SCAN's lattice constant (a = 3.184 Å). The film is one small network of about 3.0 g/cm³, which stands in for the glass. 10% of its atoms are H, which its band edges and permittivity leave out. Interface 1 has 13 Ga–N bonds to the film. Interface 2 has seven N–Si bonds to the film, with three threefold N atoms left unbonded to it. Both faces' bonding was chosen by counting electrons, to fill every bond and to offset the crystal's polarisation. In r²SCAN the highest filled level, which lies mostly on N in the film, is 0.4 eV over the channel's valence edge. The cell has one twofold N atom, five fourfold N atoms and one fivefold Si atom. The cell is one of 48 networks that were annealed by switching bonds under a model of springs, with 21 H atoms on chosen sorts of site. The learned potential PET-MAD relaxed the lowest, and r²SCAN chose among eight for a low energy, a clean gap, a small field in the channel and a usual density. The cell was aged until 47 anneals and pushes with PET-MAD proposed nothing that r²SCAN put 0.01 eV lower. r²SCAN then relaxed its atoms and its period. A real interface has many local structures, and this is only one.", "method": "Plane-wave PAW DFT in our DFT code, with waves that fade out about a cutoff of 510 eV and end at 561, the one k-point (¼, ¼, ¼) and 0.01 eV of Gaussian smearing. The meta-GGA r²SCAN and the screened hybrid HSE06 each relaxed all the atoms, at a fixed lattice. The learned potential PET-MAD, which knows no charge, relaxed 48 starts near this site and proposed 14 forms. Rough neutral single points, and then the relaxed states' orbitals, suggested which charges could be stable with the Fermi level between about 0.1 and 4.8 eV on HSE06's scale below. No charge past ±4 was tried, nor past ±2 in a cell that differs from the clean one only by an O atom or an added H. r²SCAN relaxed the likeliest forms, and some that were built by rule, with the charge +2, +1, 0 or −1. In each charge that it held, it also relaxed any new form among the lowest two that another learned potential found from those forms and 32 or more distortions. That search had two rounds, whose starts and forms are counted together, repeats included. The second had more and other distortions, and handed up to twice as many forms to r²SCAN. HSE06 relaxed the lowest of them and further starts, with the charge +2, +1, 0 or −1. Each charge's lowest state was then solved again, in every functional, with a free spin and a search for lower electronic states. A charge counts only if it stays at the defect. Its periodic images are removed by this study's own solution of Komsa and Pasquarello's model, with a Gaussian charge and a fitted dipole between layers of calculated permittivity, lined up at the far atoms. As a check, HSE06 relaxed each state again in a cell of twice the area, without that search. A layer's band edges are calculated apart, in the same functional on a k-mesh, and lined up by the potential at its inner atoms. They are the bulk material's, and lack a thin layer's confinement, though a monolayer's are those of the lone sheet. A crystal's have r²SCAN's shift from spin–orbit coupling, which nothing else has, and a glass's lie in the tails of its bands. No energy has vibrations or temperature.", "known_errors": "Against 10 measured levels of dangling bonds at Si and SiC under SiO₂, HSE06 was 0.58 eV off on average (28% of the gap). That failed our check, as it did no better between like cases than predicting no change. On Si its +1/0 levels were on average 0.31 eV too low (28%), and its 0/−1 levels 0.13 eV too high (12%). On SiC those of a C adatom over a second-layer C, which may not be the measured centre, were 2.01 eV too high (62%). On the hollow site, which was tried afterwards, its +1/0 level was 0.43 eV too low (13%), and its 0/−1 level 0.92 eV too high (28%). Against 46 measured levels of main-group defects in bulk crystals, placed in the middle of such stacks' channels, HSE06 gave a value for 43, and was 0.13 eV off on average (7% of the gap). That missed our marks, but beat predicting no change between like cases. Against 24 measured levels of transition metals placed likewise, HSE06 was 0.18 eV off on average (13% of the gap). That passed our check. Against 9 measured levels in insulators, which are less surely assigned, HSE06 gave a value for 7, and was 0.54 eV off on average (8% of the insulator's calculated gap), mostly too low. That missed our marks, but beat predicting no change between like cases. Against 36 measured valence offsets at insulators, HSE06 was 0.73 eV off on average (36% of their size), mostly too low. That missed our marks, but beat predicting no change between like cases. HSE06's isotropic hyperfine couplings were a median of 22% from 9 measured ones. That missed our marks, but beat predicting no change between like cases. This stack's HSE06 barrier for holes from amorphous Si₃N₄ into GaN, at its (0001) face, is 0.10 eV (23%) over the median of 4 laboratories' measurements, which span 1.6 eV. This stack's HSE06 barrier for holes from GaN into amorphous Si₃N₄, at its (000-1) face, is 0.51 eV (11% of the latter layer's calculated gap) under the median of 2 laboratories' measurements. At the nitride's K centre (a dangling bond on Si with three N behind it), HSE06 had the neutral's spin on that Si, as measured, at 6 of 6 sites, and the measured negative U at 2 of 6 sites (with no value at 1). The mean of its two levels was 1.22 eV too low (27% of the gap). This is no independent check. A 4×4 k-mesh moved r²SCAN's formation energies of seven defects by up to 0.03 eV (about 1%) in a stack on Si that is 12 Å wide, and a Si vacancy's by 0.18 eV (about 5%) in one of 11 Å. The search for forms had one round unless the method says two, and it can miss a lower one, above all in a glass. After one round, a harder search put some charge over 0.1 eV lower in r²SCAN in 18 of 70 random defects, by 0.55 eV on average (19% of those formation energies) and up to 1.3. After two, a third round did so in 8 of 50 others, by 0.47 eV on average (23% of those formation energies) and up to 1.0. A state with fewer than two unpaired electrons had our DFT code's light search for lower electronic states, and its standard one lowered none of 180 such states. In 139 defects, VASP's r²SCAN levels on the same structures differed by 0.02 eV on average (0.8% of the first layer's HSE06 gap).", "notes": ["In HSE06 these atoms have left their sites in the clean stack, by up to 1.9 Å: in charge +1, Ga293 and Si216. The energies and levels of such a charge include that rearrangement.", "In HSE06's charge +1 the stack's own anions have bonded to each other (N269–N285), which takes two holes. A level that makes such a bond may be the stack's own, and the search reaches it beside only some defects.", "The defect may have further levels in its own layer's wider gap, since a charge whose orbital lies in the bands of GaN can't be kept on it here.", "A level within about 1 eV of an edge of amorphous Si₃N₄ may be that of a carrier which the glass traps by itself, beside the defect.", "In charge +1 it lies 4.9 Å into the amorphous Si₃N₄ from interface 2, the N face, (000-1), of GaN under Si₃N₄.", "In HSE06 the valence band of amorphous Si₃N₄ reaches into the gap of GaN, to 0.37 eV, so a level or a Fermi level under that lies in that band."], "conventions": "Edges, levels and orbitals count from each functional's own valence edge of GaN, where that layer comes nearest to the defect. A formation energy has the Fermi level there, and exchanges atoms with α-Ga and Si. A solid element has its r²SCAN structure, a dense k-mesh, and no spin unless it's Cr, Mn, Fe, Co or Ni. A hybrid's energy for a metal is a doubtful zero, as the program often warned there of an unstable state, and its search lowered Co and Ni by 0.1 to 0.3 eV an atom. Atoms keep their numbers in the clean stack. The near atoms' places count from the defect's centre, with z across the layers. Each is at its periodic image nearest that, so a bond may cross the cell's edge. An IAO charge is an atom's charge in our DFT code's intrinsic atomic orbitals. A distortion includes any shift of whole layers against each other, which so small a cell can exaggerate.", "the_site_in_the_clean_stack_in_HSE06": {"atoms": [{"atom": "Si205", "bonds_angstrom": ["N 1.653", "N 1.784", "N 1.808", "N 1.838"], "bond_angles_degrees": [87.4, 96.1, 107.3, 109.6, 125.4, 132.3], "iao_charge": 1.47}]}, "band_edges_eV": {"HSE06": {"GaN": {"valence": 0.0, "conduction": 3.21}, "amorphous Si₃N₄": {"valence": 0.37, "conduction": 4.81}}, "HISS": {"GaN": {"valence": 0.0, "conduction": 4.06}, "amorphous Si₃N₄": {"valence": 0.29, "conduction": 5.57}}, "TASK": {"GaN": {"valence": 0.0, "conduction": 3.11}, "amorphous Si₃N₄": {"valence": 0.43, "conduction": 4.94}}, "r²SCAN": {"GaN": {"valence": 0.0, "conduction": 2.36}, "amorphous Si₃N₄": {"valence": 0.45, "conduction": 4.01}}, "G₀W₀ from HSE06, in the bulk crystal, on HSE06's scale, with no like correction to the defect's levels": {"known_error": "G₀W₀'s edges aren't shown to be better than the hybrids'. It has no vertex terms or vibrations, its gap of Si is 1.41 eV, or 26% over the 1.12 measured at room temperature, and a start from r²SCAN made seven crystals' gaps 6 to 15% narrower.", "GaN": {"valence": -0.8, "conduction": 3.11}}}, "lowest held charges as the Fermi level rises through the gap of GaN": {"HSE06": ["+1", "−1"], "HISS": ["+1", "0", "−1"], "TASK": ["+1", "0", "−1"], "r²SCAN": ["+1", "0", "−1"]}, "charge_transition_levels": [{"charges": "+1/0", "eV": {"HSE06": 1.56, "HISS": 1.97, "TASK": 0.83, "r²SCAN": 0.91}, "against GaN": {"in the gap": ["HSE06", "HISS", "TASK", "r²SCAN"]}, "in_HSE06": {"both_charges_can_be_the_lowest": false, "mass_weighted_distortion_angstrom_root_u": 24.5, "note": "The two charges differ in their bonds, so the distortion and any relaxation energy include that rebonding, which may have a barrier.", "from the edges of GaN, eV": {"over_valence": 1.56, "under_conduction": 1.65}, "from the edges of amorphous Si₃N₄, eV": {"over_valence": 1.19, "under_conduction": 3.25}, "eV in a cell of twice the area": 1.67}}, {"charges": "+1/−1", "eV": {"HSE06": 1.53, "HISS": 1.98, "TASK": 0.91, "r²SCAN": 0.96}, "against GaN": {"in the gap": ["HSE06", "HISS", "TASK", "r²SCAN"]}, "in_HSE06": {"both_charges_can_be_the_lowest": true, "mass_weighted_distortion_angstrom_root_u": 24.1, "note": "The two charges differ in their bonds, so the distortion and any relaxation energy include that rebonding, which may have a barrier.", "from the edges of GaN, eV": {"over_valence": 1.53, "under_conduction": 1.68}, "from the edges of amorphous Si₃N₄, eV": {"over_valence": 1.16, "under_conduction": 3.28}, "eV in a cell of twice the area": 1.6}}, {"charges": "0/−1", "eV": {"HSE06": 1.51, "HISS": 2.0, "TASK": 0.99, "r²SCAN": 1.02}, "against GaN": {"in the gap": ["HSE06", "HISS", "TASK", "r²SCAN"]}, "in_HSE06": {"both_charges_can_be_the_lowest": false, "mass_weighted_distortion_angstrom_root_u": 1.9, "from the edges of GaN, eV": {"over_valence": 1.51, "under_conduction": 1.7}, "from the edges of amorphous Si₃N₄, eV": {"over_valence": 1.14, "under_conduction": 3.31}, "at the fixed atoms of charge 0": {"vertical_level_eV": 2.71, "relaxation_energy_eV": 1.2}, "at the fixed atoms of charge −1": {"vertical_level_eV": 0.62, "relaxation_energy_eV": 0.89}, "eV in a cell of twice the area": 1.53}}], "U = E(q+1) + E(q−1) − 2E(q), in eV, by q": {"0": {"HSE06": -0.05, "HISS": 0.03, "TASK": 0.16, "r²SCAN": 0.1}}, "charge_states": [{"charge": "+1", "formation_energy_eV": {"HSE06": 0.37, "HISS": -0.26, "r²SCAN": 0.97}, "in_HSE06": {"net_spin_moment_mu_B": 0, "atoms": [{"atom": "Ga293", "bonds_angstrom": {"N268": 1.832, "N267": 1.878, "N265": 1.889}, "bond_angles_degrees": [101.5, 112.5, 126.2], "iao_charge": 0.94}, {"atom": "N175", "bonds_angstrom": {"H176": 1.022, "Si216": 1.692, "Si209": 1.744}, "bond_angles_degrees": [108.9, 112.0, 134.8], "iao_charge": -1.0, "iao_charge_in_the_clean_stack": -0.99}, {"atom": "Si224", "bonds_angstrom": {"N265": 1.683, "N245": 1.707, "N239": 1.728, "N288": 1.786}, "bond_angles_degrees": [103.3, 105.9, 108.8, 111.2, 111.4, 116.3], "iao_charge": 1.46, "iao_charge_in_the_clean_stack": 1.43}, {"atom": "Si216", "bonds_angstrom": {"N171": 1.675, "N175": 1.692, "N265": 1.733, "N260": 1.89}, "bond_angles_degrees": [83.8, 95.3, 103.1, 113.2, 122.7, 136.6], "iao_charge": 1.51, "iao_charge_in_the_clean_stack": 1.46}, {"atom": "N256", "bonds_angstrom": {"Si222": 1.701, "Si196": 1.715}, "bond_angles_degrees": [85.4], "iao_charge": -1.22, "iao_charge_in_the_clean_stack": -1.09}, {"atom": "N292", "bonds_angstrom": {"Si220": 1.653, "Si187": 1.659}, "bond_angles_degrees": [115.3], "iao_charge": -1.18, "iao_charge_in_the_clean_stack": -1.12}, {"atom": "Si222", "bonds_angstrom": {"N256": 1.701, "N268": 1.751, "N263": 1.819, "N271": 1.876}, "bond_angles_degrees": [90.3, 104.1, 104.9, 111.2, 118.9, 124.3], "iao_charge": 1.43, "iao_charge_in_the_clean_stack": 1.43}, {"atom": "N237", "bonds_angstrom": {"Si228": 1.685, "Si212": 1.685, "Si204": 1.712}, "bond_angles_degrees": [96.4, 126.1, 127.2], "iao_charge": -1.15, "iao_charge_in_the_clean_stack": -1.1}], "new_bonds_angstrom": {"N175–Si216": 1.69, "Si216–N260": 1.89, "Si223–N250": 1.91, "Si224–N239": 1.73, "N265–Ga293": 1.89, "N267–Ga293": 1.88, "N268–Ga293": 1.83, "N269–N285": 1.46}, "broken_bonds_angstrom": {"N175–Si224": 3.54, "Si216–N256": 3.51, "Si216–N292": 3.52, "Si222–N237": 2.43, "Si223–N268": 3.25, "Si227–N239": 2.97}, "largest_move_of_a_host_atom_angstrom": {"within 5 Å": 1.94, "beyond": 0.75}, "localised_orbitals": [{"eV": 0.13, "spin": "both", "filling": 1.0, "share_on_the_near_atoms": 0.35, "largest_shares": {"N269": 0.32, "N285": 0.28, "N291": 0.08}}], "included_correction_for_periodic_images_eV": 0.15, "near_atoms_angstrom": {"Ga293": [0.38, 0.46, 1.01], "N267": [1.45, 0.35, -0.53], "N265": [-0.7, -0.93, 1.72], "Si213": [1.19, -1.13, -1.31], "N285": [-1.24, 0.13, -1.73], "N269": [-0.31, -0.9, -2.19], "N239": [0.87, -2.46, -0.17], "Si224": [-0.38, -2.42, 1.02], "N268": [1.56, 1.12, 2.24], "H182": [-1.15, 2.77, 0.16], "Si197": [-2.8, 0.48, -1.0], "Si217": [2.56, 1.53, -1.14], "N245": [-1.86, -2.84, 0.28], "N181": [-0.43, 3.4, -0.18], "N292": [-0.89, 2.39, 2.37], "Si216": [-2.11, -0.89, 2.73], "N171": [-2.85, 0.55, 2.3], "Si229": [-1.74, 1.2, -3.06], "Si220": [0.71, 2.44, 2.79], "N271": [2.4, -1.75, 2.45], "Si222": [2.02, -0.15, 3.36], "N288": [0.09, -3.62, 2.26], "Si212": [3.95, -1.3, 1.73], "N256": [0.8, -0.15, 4.55], "N260": [-3.76, -1.66, 2.22], "Si228": [4.57, 0.97, 0.86], "N237": [4.19, 0.25, 2.34], "H176": [-0.97, -1.76, 4.46], "N175": [-1.93, -1.82, 4.14], "Si187": [-1.82, 3.62, 2.99], "Si196": [1.6, 1.25, 5.16], "N263": [3.16, 0.66, 4.52], "Si204": [4.82, 0.65, 3.88], "Si209": [-2.76, -3.2, 4.81]}}, "change of HSE06's formation energy in a cell of twice the area, eV": -0.09, "higher_forms_without_the_electronic_search": {"r²SCAN": [{"eV_higher": 0.2, "net_spin_moment_mu_B": 0, "new_bonds_angstrom": {"Si223–N250": 2.04, "N265–Ga293": 1.93, "N267–Ga293": 1.83, "N268–Ga293": 1.92, "N269–N285": 1.53}, "broken_bonds_angstrom": {"Si222–N237": 2.44, "Si223–N268": 3.09}}, {"eV_higher": 0.47, "net_spin_moment_mu_B": 0, "new_bonds_angstrom": {"N181–Ga293": 2.19, "H182–N277": 1.06, "Si223–N250": 2.02, "N265–Ga293": 2.06, "N267–Ga293": 1.86, "N268–Ga293": 1.93, "N269–N285": 1.51}, "broken_bonds_angstrom": {"N181–H182": 1.76, "Si222–N237": 2.48, "Si223–N268": 3.03}}, {"eV_higher": 1.15, "net_spin_moment_mu_B": 0, "new_bonds_angstrom": {"Si223–N250": 2.01, "N265–Ga293": 1.91, "N267–Ga293": 1.87, "N268–Ga293": 2.08, "N285–Ga293": 1.96}, "broken_bonds_angstrom": {"Si222–N237": 2.47, "Si223–N268": 3.21}}, {"eV_higher": 1.6, "net_spin_moment_mu_B": 0, "new_bonds_angstrom": {"Si227–N283": 1.74, "Si234–N269": 1.74, "N239–Ga293": 2.13, "N265–Ga293": 1.82, "N267–Ga293": 1.93, "N271–Ga293": 1.86}, "broken_bonds_angstrom": {"Si227–N271": 3.22, "Si234–N283": 2.68}}, {"eV_higher": 1.68, "net_spin_moment_mu_B": 0, "new_bonds_angstrom": {"N245–Ga293": 2.1, "N265–Ga293": 1.93, "N269–Ga293": 2.02, "N285–Ga293": 1.81}}, {"eV_higher": 2.07, "net_spin_moment_mu_B": 0, "new_bonds_angstrom": {"Si227–N283": 1.95, "N239–N269": 1.58, "N239–Ga293": 2.04, "N265–Ga293": 1.84, "N267–Ga293": 1.96, "N285–Ga293": 1.82}, "broken_bonds_angstrom": {"Si222–N271": 3.45, "Si227–N239": 3.28}}]}}, {"charge": "0", "formation_energy_eV": {"HSE06": 1.93, "HISS": 1.71, "r²SCAN": 1.88}, "in_HSE06": {"net_spin_moment_mu_B": 1, "atoms": [{"atom": "Ga293", "bonds_angstrom": {"N285": 1.802, "N265": 1.856, "N267": 1.873}, "bond_angles_degrees": [114.8, 117.3, 127.3], "iao_charge": 0.94}, {"atom": "N271", "bonds_angstrom": {"Si212": 1.69, "Si222": 1.716}, "bond_angles_degrees": [106.6], "iao_charge": -0.81, "iao_charge_in_the_clean_stack": -1.05}, {"atom": "Si227", "bonds_angstrom": {"N283": 1.734, "N288": 1.78, "N239": 1.787, "N273": 1.791}, "bond_angles_degrees": [99.0, 100.9, 101.4, 107.7, 118.8, 123.6], "iao_charge": 1.45, "iao_charge_in_the_clean_stack": 1.44}, {"atom": "Si234", "bonds_angstrom": {"N286": 1.676, "N269": 1.737, "N236": 1.764, "N239": 1.768}, "bond_angles_degrees": [91.2, 101.6, 107.8, 108.1, 120.3, 128.5], "iao_charge": 1.46, "iao_charge_in_the_clean_stack": 1.48}, {"atom": "N283", "bonds_angstrom": {"Si232": 1.707, "Si191": 1.713, "Si227": 1.734}, "bond_angles_degrees": [108.7, 118.1, 122.9], "iao_charge": -1.14, "iao_charge_in_the_clean_stack": -1.14}], "new_bonds_angstrom": {"Si227–N283": 1.73, "Si234–N269": 1.74, "N265–Ga293": 1.86, "N267–Ga293": 1.87, "N285–Ga293": 1.8}, "broken_bonds_angstrom": {"Si227–N271": 3.26, "Si234–N283": 2.65}, "largest_move_of_a_host_atom_angstrom": {"within 5 Å": 1.09, "beyond": 0.26}, "hirshfeld_spins": {"N271": 0.66, "N237": 0.14}, "hyperfine_couplings_MHz": [{"atom": "N271", "isotope": "N-14", "isotropic": 62.0, "principal_values": [26.0, 27.2, 132.8]}, {"atom": "N237", "isotope": "N-14", "isotropic": 32.6, "principal_values": [23.0, 23.3, 51.4]}, {"atom": "Si212", "isotope": "Si-29", "isotropic": 12.5, "principal_values": [0.1, 17.5, 19.9]}, {"atom": "Si222", "isotope": "Si-29", "isotropic": 6.3, "principal_values": [-1.5, 9.9, 10.4]}], "localised_orbitals": [{"eV": 2.37, "spin": "down", "filling": 0.0, "share_on_the_near_atoms": 0.68, "largest_shares": {"N271": 0.62, "N237": 0.14}}], "included_correction_for_periodic_images_eV": 0.0, "near_atoms_angstrom": {"Ga293": [0.0, 0.0, 0.0], "N285": [-1.3, 0.31, -1.2], "N265": [-0.51, -0.67, 1.65], "N267": [1.74, 0.18, -0.66], "Si213": [1.83, -1.43, -1.17], "N269": [0.49, -1.85, -2.2], "H182": [-1.17, 2.7, 0.17], "Si216": [-0.96, 0.58, 2.77], "N239": [1.35, -2.76, -0.03], "Si197": [-2.92, 0.65, -0.78], "Si224": [-1.03, -2.28, 1.96], "N271": [2.29, -1.07, 2.1], "N268": [1.86, 2.01, 1.88], "Si217": [2.74, 1.49, -1.21], "N181": [-0.42, 3.33, -0.09], "Si229": [-1.61, 1.04, -2.77], "N245": [-2.04, -2.71, 0.55], "Si222": [2.17, 0.5, 2.79], "Si234": [0.67, -3.44, -1.52], "N288": [-0.2, -3.79, 2.17], "Si212": [3.89, -1.24, 1.58], "Si227": [1.29, -4.04, 1.21], "N286": [-0.78, -4.26, -1.72], "Si232": [-0.42, 4.7, 0.94], "N236": [1.97, -4.5, -2.06], "N283": [0.77, -5.4, 0.26], "N273": [2.74, -4.71, 2.03], "Si191": [1.34, 5.57, -1.03]}}, "change of HSE06's formation energy in a cell of twice the area, eV": 0.02, "higher_forms_without_the_electronic_search": {"r²SCAN": [{"eV_higher": 0.49, "net_spin_moment_mu_B": 1, "new_bonds_angstrom": {"Si227–N283": 1.73, "Si234–N269": 1.74, "N239–Ga293": 2.13, "N265–Ga293": 1.82, "N267–Ga293": 1.93, "N271–Ga293": 1.86}, "broken_bonds_angstrom": {"Si227–N271": 3.22, "Si234–N283": 2.68}}, {"eV_higher": 0.7, "net_spin_moment_mu_B": 1, "new_bonds_angstrom": {"N245–Ga293": 2.1, "N265–Ga293": 1.94, "N269–Ga293": 2.0, "N285–Ga293": 1.81}}, {"eV_higher": 2.14, "net_spin_moment_mu_B": 1, "new_bonds_angstrom": {"Si223–N250": 2.03, "N265–Ga293": 1.97, "N267–Ga293": 1.89, "N268–Ga293": 2.0, "N269–N285": 1.49}, "broken_bonds_angstrom": {"Si222–N237": 2.52, "Si223–N268": 3.12}}]}}, {"charge": "−1", "formation_energy_eV": {"HSE06": 3.44, "HISS": 3.71, "r²SCAN": 2.9}, "in_HSE06": {"net_spin_moment_mu_B": 0, "atoms": [{"atom": "Ga293", "bonds_angstrom": {"N285": 1.818, "N265": 1.843, "N267": 1.867}, "bond_angles_degrees": [112.0, 113.4, 133.6], "iao_charge": 0.95}, {"atom": "Si227", "bonds_angstrom": {"N283": 1.762, "N288": 1.781, "N239": 1.781, "N273": 1.805}, "bond_angles_degrees": [97.7, 98.5, 98.7, 108.5, 119.1, 126.1], "iao_charge": 1.46, "iao_charge_in_the_clean_stack": 1.44}, {"atom": "N271", "bonds_angstrom": {"Si212": 1.658, "Si222": 1.702}, "bond_angles_degrees": [95.8], "iao_charge": -1.15, "iao_charge_in_the_clean_stack": -1.05}, {"atom": "Si234", "bonds_angstrom": {"N286": 1.677, "N269": 1.736, "N239": 1.744, "N236": 1.767}, "bond_angles_degrees": [91.2, 101.7, 108.2, 108.3, 120.0, 128.0], "iao_charge": 1.46, "iao_charge_in_the_clean_stack": 1.48}, {"atom": "N283", "bonds_angstrom": {"Si232": 1.707, "Si191": 1.713, "Si227": 1.762}, "bond_angles_degrees": [107.5, 118.6, 123.9], "iao_charge": -1.14, "iao_charge_in_the_clean_stack": -1.14}], "new_bonds_angstrom": {"Si227–N283": 1.76, "Si234–N269": 1.74, "N265–Ga293": 1.84, "N267–Ga293": 1.87, "N285–Ga293": 1.82}, "broken_bonds_angstrom": {"Si227–N271": 3.03, "Si234–N283": 2.65}, "largest_move_of_a_host_atom_angstrom": {"within 5 Å": 1.02, "beyond": 0.27}, "included_correction_for_periodic_images_eV": 0.13, "near_atoms_angstrom": {"Ga293": [0.02, 0.03, 0.04], "N285": [-1.27, 0.32, -1.2], "N265": [-0.63, -0.63, 1.63], "N267": [1.74, 0.18, -0.68], "Si213": [1.82, -1.43, -1.16], "N269": [0.5, -1.86, -2.23], "H182": [-1.17, 2.72, 0.18], "Si216": [-0.99, 0.58, 2.8], "Si197": [-2.89, 0.65, -0.77], "N239": [1.33, -2.76, -0.07], "Si224": [-1.03, -2.26, 1.97], "N271": [2.19, -1.22, 2.12], "N268": [1.86, 1.96, 1.88], "Si217": [2.76, 1.49, -1.19], "Si229": [-1.6, 1.04, -2.76], "N181": [-0.42, 3.35, -0.09], "N245": [-2.04, -2.72, 0.55], "Si222": [2.19, 0.35, 2.76], "Si234": [0.66, -3.44, -1.53], "Si212": [3.78, -1.22, 1.67], "N288": [-0.2, -3.77, 2.18], "Si227": [1.3, -3.98, 1.23], "N286": [-0.79, -4.26, -1.73], "Si232": [-0.4, 4.72, 0.94], "N236": [1.97, -4.5, -2.06], "N283": [0.79, -5.37, 0.28], "N273": [2.74, -4.71, 2.03], "Si191": [1.34, 5.58, -1.01]}}, "change of HSE06's formation energy in a cell of twice the area, eV": 0.04, "higher_forms_without_the_electronic_search": {"r²SCAN": [{"eV_higher": 0.31, "net_spin_moment_mu_B": 0, "new_bonds_angstrom": {"N265–Ga293": 1.91, "N267–Ga293": 1.95, "N269–Ga293": 2.15, "N285–Ga293": 1.79}}, {"eV_higher": 0.78, "net_spin_moment_mu_B": 0, "new_bonds_angstrom": {"Si227–N283": 1.73, "Si234–N269": 1.72, "N239–Ga293": 2.16, "N265–Ga293": 1.82, "N267–Ga293": 1.91, "N271–Ga293": 1.89}, "broken_bonds_angstrom": {"Si227–N271": 3.21, "Si234–N283": 2.69}}]}}], "to_add_to_HSE06's_formation_energies_eV": {"with Ga from GaN that is in equilibrium with the element N": 1.12, "with Si from amorphous Si₃N₄ that is in equilibrium with the element N": -2.1}, "charges_tried_and_not_held": {"HSE06": {"+2": "the charge or a change of bonds went elsewhere in the stack"}, "r²SCAN": {"+2": "the charge or a change of bonds went elsewhere in the stack"}}, "agreement_of_the_functionals": {"formation_energies_of_one_sign": "2 of 3"}, "run_times": ["r²SCAN relaxation in our DFT code, 25 runs (292 atoms): 60 to 881 s each on 16 vCPUs (AMD EPYC, Intel Xeon, Intel Xeon 6975P-C, Intel Xeon Platinum 8488C).", "search of the defect's forms with the learned potential PET-MAD, 2 runs (292 atoms): 378 to 543 s each on 16 vCPUs (AMD EPYC).", "r²SCAN single point with a search for lower states in our DFT code, 5 runs (292 atoms): 124 to 276 s each on 16 vCPUs (AMD EPYC, AMD EPYC 9755, Intel Xeon).", "r²SCAN rough single points on the proposed forms in our DFT code, 3 runs (292 atoms): 117 to 295 s each on 16 vCPUs (AMD EPYC, Intel Xeon).", "relaxations with a learned potential, and not DFT, 6 runs (292 atoms): 7 to 22 s each on one shared H100.", "HSE06 relaxation in our DFT code (292 atoms): 520 s on 16 vCPUs (AMD EPYC).", "HSE06 single point with a search for lower states in our DFT code, 6 runs (292 atoms): 599 to 1,652 s each on 32 vCPUs (AMD EPYC, Intel Xeon).", "HSE06 relaxation in our DFT code, 7 runs (292 to 584 atoms): 17 to 101 s each on one H100.", "HSE06 relaxation in our DFT code (292 atoms): 1,349 s on 32 vCPUs (AMD EPYC).", "HISS single point with a search for lower states in our DFT code, 4 runs (292 atoms): 620 to 1,248 s each on 32 vCPUs (AMD EPYC, Intel Xeon).", "TASK single point with a search for lower states in our DFT code, 4 runs (292 atoms): 135 to 432 s each on 16 vCPUs (AMD EPYC, Intel Xeon, Intel Xeon 6975P-C)."]}